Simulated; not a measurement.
{"formula": "Hf2Si", "space_group": "I4/mcm", "property": "core-level shift in X-ray photoemission", "of": {"line": "Hf 4f", "reference": "hafnium, in space group 194"}, "method": {"name": "r²SCAN without spin–orbit coupling, with a core electron lifted to the Fermi level on one atom in a supercell of 24 atoms, and the valence electrons relaxed (ΔSCF). Our own script subtracts the reference crystal's result", "program": "VASP 6.6.1", "known_error": "In our tests on 43 lines of metals it missed the measured shifts by 0.3 eV on average, and Pd's and Pt's in intermetallics were about 0.6 too high."}, "notes": ["A positive shift is a higher binding energy than the reference's. The initial-state part is from the level's depth in the ground state, and the screening part is positive where the hole is screened less well than in the reference. Satellites, vibrations and surfaces are left out.", "The level's depth is from the crystal's own cell, and the screening part from two runs of the supercell with the same settings, with the hole and without. There the hole's atom is a species of its own, and the others may have softer PAW files.", "The reference was calculated at its measured structure."], "values": {"binding_energy_from_the_fermi_level_eV": 13.8, "binding_energy_shift_eV": -0.4, "initial_state_part_eV": -0.54, "screening_part_eV": 0.14, "counted_from": "the Fermi level", "reference_counted_from": "the Fermi level"}, "structure": {"cell": {"a": 6.556, "c": 5.172}, "sites": [["Hf", "8h", 0.1568, 0.6568, 0], ["Si", "4a", 0, 0, 0.25]], "relaxed_in": "r²SCAN", "starting_structure": "a calculated one from the Materials Project"}, "ground_state": {"method": "r²SCAN", "program": "our DFT code", "energy_above_hull_meV_per_atom": 0, "magnetic_order": "none"}, "run_times": {"this_property": ["VASP, r²SCAN ground state with its core levels, 2 runs: 29 s (2 atoms, 5,733 k-points) and 48 s (6 atoms, 768 k-points) on 16 vCPUs (AMD EPYC).", "VASP, r²SCAN ΔSCF core-level binding energy from a ground state and a core-hole run, 2 runs: 4.8 min (24 atoms, 75 k-points) and 8.0 min (36 atoms, 48 k-points) on 16 vCPUs.", "Together these used 3.8 vCPU-hours.", "Its runs, timed or not, include those on its reference."]}}